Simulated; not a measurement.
{"formula": "CsTaB2O6", "space_group": "Pmn2_1", "property": "point defect", "of": {"defect": "Si on B's site"}, "method": {"name": "HSE06 supercell at one k-point, with the atoms held where r²SCAN left them after a search in PBEsol, and corrected for its size", "program": "VASP 6.6.1, with our DFT code for the band gap and the permittivities, and pydefect 0.10.1 for the correction"}, "notes": ["Charges from +1 to −1 were calculated, in a supercell of 80 atoms whose images lie 10.9 Å apart. There, at one mean-value k-point, away from Γ, VASP relaxed 13 defect structures with PBEsol, and then, with r²SCAN, the best at each charge that the defect held. A relaxation stops, often at its first step in the second functional, once it is predicted to gain under 4 meV more in the first or 8 meV in the second, and that gain is counted. One that runs out of steps may have up to 50 meV left. The size correction (after Kumagai and Oba) uses a static permittivity of 10 to 22 by axis.", "Only the nearest neighbours are listed, so longer bonds may be left out.", "The remaining notes are on the crystal's structure and ground state.", "In a wide-gap oxide of Ti, V, Nb, Ta, Mo or W, the gap in r²SCAN is typically 0 to 15% below the measured edge of absorption, by our tests."], "caution": "Some of these results are doubtful; see the notes after them.", "structure": {"cell": {"a": 7.606, "b": 3.91, "c": 9.834}, "sites": [["Cs", "2a", 0, -0.0164, 0], ["Ta", "2a", 0, 0.5592, 0.3852], ["B", "4b", 0.1626, 0.4938, 0.6741], ["O", "2a", 0, 0.0382, 0.3827], ["O", "2a", 0, 0.4806, 0.7402], ["O", "4b", 0.1756, 0.5334, 0.5378], ["O", "4b", 0.1914, 0.5368, 0.2517]], "relaxed_in": "r²SCAN", "starting_structure": "a measured one from the Crystallography Open Database"}, "values": {"host_band_gap_eV": 4.94, "stable_charges": [1, 0, -1], "transition_levels": [{"charges": "+1/0", "above_valence_band_eV": 3.26, "below_conduction_band_eV": 1.67}, {"charges": "0/-1", "above_valence_band_eV": 3.39, "below_conduction_band_eV": 1.55}]}, "ground_state": {"method": "r²SCAN", "program": "our DFT code", "energy_above_hull_meV_per_atom": 0, "magnetic_order": "none"}, "notes_on_the_results": {"notes": ["VASP then ran HSE06 on three of the defect's structures and on the perfect cell, with the atoms held. Those are the states that were stable in r²SCAN or might become so, and the hybrid hasn't tested any other charge. The valence-band top is the perfect cell's highest level, moved by r²SCAN's step from its k-point to the true top, and the gap of 4.9 eV is HSE06's by our DFT code. These values leave out spin–orbit coupling, which narrows the ground state's gap by 0.05 eV.", "As the Fermi level rises through the gap, the defect's charge goes from +1 to 0, then −1. (+1/0) lies 3.26 eV above the valence-band top and 1.67 eV below the conduction-band bottom. (0/−1) lies 3.39 eV above the valence-band top and 1.55 eV below the conduction-band bottom.", "Counting from the valence-band top, the study from r²SCAN's energies, in the same gap, has (+1/0) at 3.20 eV; (0/−1) at 3.35 eV.", "At a charge of +1, it has 3 O at 1.54 to 1.59 Å, where B had 3 O at 1.35 to 1.40 Å. At a charge of 0, with one unpaired electron and 52% of the atoms' spin on one Si, it has 3 O at 1.60 to 1.65 Å, where B had 3 O at 1.35 to 1.40 Å, and lies 0.6 Å off the site. At a charge of −1, it has 3 O at 1.64 to 1.68 Å, where B had 3 O at 1.35 to 1.40 Å, and lies 1.0 Å off the site, and one B atom has moved 0.8 Å towards the defect's site.", "The charge 0 is stable by only 0.07 eV, which is within this method's error, so it may not be stable at all. In such a compound of Ta, HSE06's gap may be too wide as well as too narrow, and the levels' depths err with it."], "on_the_method": {"known_error": "Twenty donors' levels were 0.13 eV from measured ones on average, but the eight deeper than 0.1 eV were 0.3 off and the worst 1.2."}}, "run_times": {"this_property": ["Our DFT code, r²SCAN single point (20 atoms, 36 k-points): 14 s on 4 vCPUs (AMD EPYC).", "Our DFT code, HSE06 single point with band energies (20 atoms, 20 k-points, bands at 3 k-points): 68 s on 16 vCPUs (AMD EPYC).", "Our DFT code, r²SCAN single point with band energies (20 atoms, 72 k-points, bands at 4 k-points): 21 s on 4 vCPUs (AMD EPYC).", "Our DFT code, r²SCAN DFPT Γ-point phonons, permittivity and Born charges with their ground state (20 atoms, 36 k-points, further k-points of its own for the field's response): 64 s on 16 vCPUs (AMD EPYC).", "pydefect, finite-size charge corrections, 13 runs: 2 to 4 s each on 4 vCPUs (AMD EPYC), summing to 37 s.", "Its runs, timed or not, include those on the perfect crystal, and the semilocal search for the defect's structures."]}}